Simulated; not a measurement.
{"formula": "ScTaRh2", "space_group": "P4/mmm", "property": "orbital make-up of the electronic states", "method": {"name": "r²SCAN, with Löwdin's projections of the states", "program": "our DFT code", "known_error": "In our tests on 61 crystals, our DFT code and VASP agreed within 0.05 eV on a centre and 1 point on a share nine times in ten, but another choice of orbitals often changes a share by 10 to 60% of itself, and typically moves a centre by 0.1 eV, or by 0.3 for an early metal's d and 0.7 for a metal's p."}, "notes": ["Our DFT code projects the states on free atoms' orbitals, made orthogonal by Löwdin's method, and our own script averages over energy, so counts and shares are approximate.", "A shell's centre is the mean energy of the middle 80% of its filled states, over all its element's atoms, and its marks are the means around their 10% and 90% points. Its count includes its share of the bonds, so a formally empty shell has one too.", "Energies are from the Fermi level, and states are counted down to −12 eV, or −17 for Sc 3d and Ta 5d. A shell may have gaps between its marks, so its centre is a mean and needn't be a level. Weight in a distant band can pull a mark far out, and the centre too.", "Densities of states are of both spins, and are converged to about 5%, except beside narrow peaks and in dips. Those at the Fermi level are averaged over about 0.1 eV, so beside a steep edge they take in its tail.", "The rest of the states lies in shells that aren't named, such as most elements' outer s, or in no orbital, as between the atoms. Most metals' empty p shells aren't projected on, so their neighbours' counts and shares take in part of that weight.", "The d shell of Sc is wide enough to take in part of the neighbours' states, so its weight in the filled states and at the Fermi level can be too high.", "These states are calculated without spin–orbit coupling, which would split Ta 5d."], "values": {"filled_shells": {"Sc 3d": {"electrons_per_atom": 1.8, "centre_eV": -2.73, "lower_mark_eV": -4.6, "upper_mark_eV": -0.6}, "Ta 5d": {"electrons_per_atom": 3.8, "centre_eV": -3.0, "lower_mark_eV": -5.1, "upper_mark_eV": -0.3}, "Rh 4d": {"electrons_per_atom": 8.3, "centre_eV": -3.26, "lower_mark_eV": -4.8, "upper_mark_eV": -1.6}}, "states_at_the_fermi_level_per_eV_per_atom": 0.83, "mean_states_per_eV_per_atom_in_ranges_from_the_fermi_level": {"−1.5 to 0 eV": 0.55, "−0.3 to 0 eV": 0.77, "0 to 0.3 eV": 0.72, "0 to 1.5 eV": 0.96}, "shares_at_the_fermi_level_percent": {"Ta 5d": 44, "Rh 4d": 31, "Sc 3d": 11, "the rest": 14}, "states_at_the_fermi_level_per_eV_per_atom_of_its_element": {"Sc 3d": 0.36, "Ta 5d": 1.47, "Rh 4d": 0.51}}, "structure": {"cell": {"a": 3.02, "c": 7.064}, "sites": [["Sc", "1a", 0, 0, 0], ["Ta", "1b", 0, 0, 0.5], ["Rh", "2h", 0.5, 0.5, 0.2534]], "relaxed_in": "r²SCAN", "starting_structure": "a calculated one from the Alexandria database"}, "ground_state": {"method": "r²SCAN", "program": "our DFT code", "energy_above_hull_meV_per_atom": 90, "magnetic_order": "none"}, "notes_on_the_results": {"notes": ["Within 1.5 eV of the Fermi level the density of states, per eV and atom and averaged over about 0.1 eV, is highest (1.27) at +1.30 eV. Within 1.5 eV of the Fermi level it is lowest (0.43) at −1.35 eV."]}, "run_times": {"this_property": ["Our DFT code, r²SCAN single point with density of states (4 atoms, 720 k-points, 4,840-point k-mesh for the density of states): 22 s on 4 vCPUs (AMD EPYC)."]}}